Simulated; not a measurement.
{"formula": "TaNi3", "space_group": "Pmmn", "property": "surface energy and work function", "of": {"face": "(1 0 0)", "termination": "TaNi3, with TaNi3 at 2.10 Å beneath it as cut"}, "method": {"name": "r²SCAN on a slab", "program": "dft", "known_error": "In our r²SCAN tests, work functions were 0.2 eV too low on average and up to 0.7 (37 faces of 16 crystals), and five elements' mean surface energies within 21% of measurement; compounds' are untested."}, "notes": ["The slab has no spin, so any moment that Ni would take up at the face is left out.", "The surface stress is rough: in our test on one face of a metal, it went from 0.8 to 1.9 N/m with the mesh and the thickness.", "The cut breaks 26.3 Ni–Ni (2.54 to 2.56 Å) and 26.3 Ta–Ni (2.58 to 2.60 Å) bonds per nm², for the two new faces together.", "The slab is bare and stoichiometric. A learned potential (PET-OMat) chose its cut and starting positions, from which r²SCAN relaxed it. A reconstruction may have been missed, and no other thickness was tried.", "The values leave out spin–orbit coupling."], "values": {"surface_energy_J_per_m2": 2.5, "work_function_eV": 4.89, "tensile_surface_stress_averaged_over_directions_N_per_m": 2.8, "outer_atoms_move_out_from_slab_middle_A": {"Ta": -0.1, "Ni": -0.03}}, "structure": {"origin_choice": 2, "cell": {"a": 4.206, "b": 5.06, "c": 4.506}, "sites": [["Ta", "2a", 0.25, 0.25, 0.1506], ["Ni", "2b", 0.25, 0.75, 0.1817], ["Ni", "4e", 0.25, 0.0006, 0.6582]], "relaxed_in": "r²SCAN", "starting_structure": "a measured one from the Crystallography Open Database", "slab": {"atoms": 24, "thickness_A": 12.6, "surface_cell": {"a": 4.51, "b": 5.06, "gamma": 90.0}}}, "ground_state": {"method": "r²SCAN", "program": "dft", "energy_above_hull_meV_per_atom": 0, "magnetic_order": "none"}, "run_times": {"this_property": ["The learned potential PET-OMat, first guess at the structure, which DFT may not use (8 atoms): 10 s on 4 vCPUs (AMD EPYC).", "The learned potential PET-OMat, screening and relaxations of candidate slabs, 3 runs (at most 112 atoms): from 23 s (1 face) to 1.7 min (12 faces) on 16 vCPUs (AMD EPYC), summing to 2.8 min.", "r²SCAN relaxation in a fixed cell, 4 runs (cell with vacuum): from 24 s (24 atoms, 72 k-points, 5 steps) to 77 s (48 atoms, 36 k-points, 5 steps) on 16 vCPUs (AMD EPYC), summing to 2.9 min.", "r²SCAN single point, 8 runs: from 11 s (8 atoms, 2,145 k-points) to 79 s (48 atoms, 78 k-points, cell with vacuum) on 16 vCPUs (AMD EPYC), summing to 4.2 min.", "Together these used 2.7 vCPU-hours.", "These runs were for 4 cuts of its faces together."]}}